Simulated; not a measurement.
{"step": "TaCl* → Ta* + Cl*", "face": "Al₃Ta(110)", "about": "Part of a network of reactions for the thermal atomic layer deposition of Al3Ta on itself. The slab was cut from the crystal at rev-vdW-DF2's lattice (a = 3.846, c = 8.550 Å), and is 8.1 Å thick, with its lowest 57% of atoms held and Al outermost. In rev-vdW-DF2 it had the lowest surface energy of 23 endings of 9 low-index faces that aren't polar, each in its smallest cell, at chemical potentials midway between those of the film's equilibria with its two neighbouring solids. In rev-vdW-DF2's tests of this slab with Cl, CO and an adatom, a finer k-mesh than the energies' moved an energy of adsorption by up to 0.01 eV (0.7%), a wider cell (where the site was the same) by 0.01 eV (0.6%), and more held layers by 0.04 eV (2.3%), where the percentages are of those energies' mean size.", "method": "Plane-wave PAW DFT in our DFT code. rev-vdW-DF2 made the structures and vibrations, from starts that learned potentials proposed, and r²SCAN+rVV10, optB88-vdW and RPBE are single points on those structures. optB88-vdW is close kin to rev-vdW-DF2, so their agreement shows little, and RPBE has no dispersion, so it binds large fragments too weakly. A star marks what is adsorbed. Each fragment is alone in its cell on a clean face, where a film that grows is crowded and rough. Energies are electronic, with no zero-point energy unless they say so. The slab is Al66Ta18, with its lowest 48 atoms held, in a cell of 1.40 nm² by 25 Å, with a dipole correction. Its k-mesh is 2×2 shifted for structures and 3×3 for energies, which are extrapolated from a Gaussian smearing of 0.2 eV. Each energy had a search for lower electronic states. rev-vdW-DF2's also tested for a magnet, and the other methods have spin only where it found one. Wavenumbers are with the slab held still, so by the reduced mass the stretch of a bond to one of its atoms is too low, by up to about half where that atom is much the lighter. Reactants and products are each at their lowest found, and apart, from runs that aren't among those timed here. Atoms count as bonded within 1.22 times the sum of their covalent radii plus 0.1 Å, and hollows of different stacking aren't told apart.", "search": "The learned potential PET-MAD began 18 scans and 40 guesses with the bonds half made, and refined the lowest, which it also tried at 24 other places. Another learned potential climbed from 32 copies of the lowest tops. DFT tried 2 of the lowest paths, and a lower one may exist. Moves between sites and conformers are taken to be faster than the step. One calculator jumped between all these structures, which is the likely cause of any warning on its trajectory's energy.", "known_errors": ["Against 15 barriers of small molecules on Ru, Rh, Ir and NiAl, derived from measurements (three are those of functionals that match molecular beams, one of them RPBE), the mean absolute error was 0.41 eV (46% of the mean size) in rev-vdW-DF2, 0.50 (55%) in r²SCAN+rVV10, 0.35 (39%) in optB88-vdW and 0.16 (18%) in RPBE. On average rev-vdW-DF2 put the 7 from the gas 0.56 eV (77%) too low, the 5 splittings on the surface 0.29 eV (31%) too low and the 3 recombinations 0.28 eV (22%) too high. In rev-vdW-DF2, 29 differences between them of over 0.2 eV (0.87 on average) were 58% off, and 86% had the right sign. So rev-vdW-DF2 missed our pass mark (0.2 eV and 25%, with differences under 50% off and 85% right in sign). RPBE met it. Trends between faces are barely tested. No measured case had a halogen, a precursor or a large ligand, or was on Mo or a silicide.", "In all 26 whole reactions that were checked against tabulated enthalpies (of metal halides, carbonyls and RuO₄), all four methods put the way from the gaseous precursor to the film too far uphill, by a mean 1.6 to 1.9 eV a molecule (47% to 57% of the mean size). Their spread doesn't show this error, and how it's shared among the steps is unknown.", "A random 162 steps were searched again on PET-MAD alone, about three times as hard and from another seed. In rev-vdW-DF2 its top was over 0.1 eV lower (about 14% of a typical barrier) in 24, and that much higher in 11. Only 10 of the lower ones were converged saddles that lead to the products, and those were at most 0.5 eV lower.", "As a test of the program alone, VASP made r²SCAN+rVV10 single points on the same structures for 1099 steps of smaller fragments without spin. Its barriers differed from our DFT code's by a mean 0.004 eV (0.6% of their mean size), and by at most 0.03."], "outcome": "The top is a saddle that was converged on DFT's forces, with a negative curvature along its mode. DFT relaxations from its two sides gave the structures before and after it. Those could stop at 0.05 eV/Å, so either may be a shelf and no true minimum.", "top_above_the_reactants_eV": {"rev-vdW-DF2": 0.92, "r²SCAN+rVV10": 1.19, "optB88-vdW": 0.91, "RPBE": 1.05, "range": "0.28 eV, 28% of their mean size (0.28 eV without RPBE)"}, "reaction_energy_eV": {"rev-vdW-DF2": 0.77, "r²SCAN+rVV10": 1.04, "optB88-vdW": 0.77, "RPBE": 0.9, "range": "0.27 eV, 31% of their mean size (0.27 eV without RPBE)", "signs": "agree"}, "rates": {"about": "By transition-state theory, at kT/h over the highest in free energy of the top and the two sides, with no tunnelling, diffusion or count of equivalent paths. Where two fragments meet, a constant is per site, and is to be multiplied by both coverages. The adsorbate's atoms vibrate harmonically on a rigid slab, with imaginary modes and those under 50 cm⁻¹ raised to that, which understates the entropy of what is loosely bound.", "°C": [200, 300, 400], "forward": {"rev-vdW-DF2_zero_point_change_to_the_top_eV": -0.01, "rev-vdW-DF2_prefactor_over_the_top_at_300_°C_per_s": "2.0e+12", "log10_rate_constant_per_s": {"rev-vdW-DF2": [2.5, 4.3, 5.5], "r²SCAN+rVV10": [-0.3, 1.9, 3.5], "optB88-vdW": [2.7, 4.4, 5.6], "RPBE": [1.2, 3.1, 4.5], "range": [3.0, 2.5, 2.1], "range_without_RPBE": [3.0, 2.5, 2.1]}}, "backward": {"rev-vdW-DF2_zero_point_change_to_the_top_eV": -0.01, "rev-vdW-DF2_prefactor_over_the_top_at_300_°C_per_s": "3.0e+12", "log10_rate_constant_per_s": {"rev-vdW-DF2": [10.9, 11.2, 11.4], "r²SCAN+rVV10": [10.9, 11.1, 11.4], "optB88-vdW": [11.1, 11.3, 11.5], "RPBE": [10.9, 11.2, 11.4], "range": [0.2, 0.2, 0.1], "range_without_RPBE": [0.2, 0.2, 0.1]}}}, "in_rev-vdW-DF2": {"apart": {"TaCl*": "Ta to 5 Al", "Ta*": "Ta to 6 Al and 1 Ta", "Cl*": "Cl to 2 Al"}, "along_the_path": {"before": {"eV_against_the_top_on_the_structures_mesh": -0.86, "parting_Ta1–Cl2_Å": 2.34, "bonded": "Ta to 5 Al and 1 Ta"}, "top": {"eV_against_the_top_on_the_structures_mesh": 0.0, "parting_Ta1–Cl2_Å": 4.01, "bonded": "Ta to 5 Al and 1 Ta; Cl to 1 Al"}, "after": {"eV_against_the_top_on_the_structures_mesh": -0.02, "parting_Ta1–Cl2_Å": 5.0, "bonded": "Ta to 5 Al and 1 Ta; Cl to 1 Al"}}, "at_the_top": {"bonds_to_the_slab_Å": {"Ta1–Ta(s)": [2.51], "Ta1–Al(s)": [2.72, 2.74, 2.75, 2.79, 3.37], "Cl2–Al(s)": [2.25]}, "bader_charge_e": -1.23, "bader_charges_e": {"Ta1": -0.4, "Cl2": -0.83}, "work_function_eV": {"clean": 4.01, "with_it": 4.39}, "d_band_centre_of_the_bonded_atoms_when_clean_eV": 0.47, "largest_move_of_a_slab_atom_Å": 0.25, "wavenumbers_cm-1": "24i 60 73 105 155 249", "structure_Å": "Ta1 0.00 0.00 1.10; Cl2 3.44 -1.68 2.29; Ta(s) 0.07 -0.01 -1.41; Al(s) -2.63 0.00 -1.00; Al(s) -1.31 2.21 0.21; Al(s) 1.35 -2.23 0.11; Al(s) 1.40 2.19 0.19; Al(s) -1.33 -2.23 0.23; Al(s) 4.13 -2.11 0.20"}}, "run_times": ["a search for a fragment's poses with the learned potential PET-MAD (86 atoms): 156 s on 16 vCPUs (AMD EPYC).", "a search for a step's saddles with the learned potential PET-MAD (86 atoms): 528 s on 16 vCPUs (AMD EPYC).", "rev-vdW-DF2 search for a saddle and its ends in our DFT code, with the learned potential PET-MAD choosing the steps (86 atoms): 1,821 s on 16 vCPUs (Intel Xeon).", "rev-vdW-DF2 relaxation of a slab in our DFT code (84 atoms): 35 s on 16 vCPUs (AMD EPYC).", "rev-vdW-DF2 single point on a slab in our DFT code, with a search for lower electronic states, 3 runs (84 to 86 atoms): 18 to 256 s each on 16 vCPUs (AMD EPYC).", "r²SCAN+rVV10 single point on a slab in our DFT code, with a search for lower electronic states, 2 runs (84 to 86 atoms): 126 to 148 s each on 16 vCPUs (AMD EPYC).", "optB88-vdW single point on a slab in our DFT code, with a search for lower electronic states, 2 runs (84 to 86 atoms): 29 to 55 s each on 16 vCPUs (AMD EPYC).", "RPBE single point on a slab in our DFT code, with a search for lower electronic states, 2 runs (84 to 86 atoms): 28 to 36 s each on 16 vCPUs (AMD EPYC).", "searches for saddles and their ends with a learned potential, and not DFT (86 atoms): 20 s on one shared H100.", "rev-vdW-DF2 force constants of an adsorbate by finite differences in our DFT code (86 atoms): 687 s on 16 vCPUs (Intel Xeon)."]}